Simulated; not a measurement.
{"material": "amorphous Ti₅₅Ta₃₀Cu₁₅", "nominal_atomic_percent": {"Cu": 15.0, "Ta": 30.0, "Ti": 55.0}, "how_its_cells_were_made": "The learned potential PET-MAD-S 1.6 cooled 6 melts of about 100 atoms (starting temperature 1900 to 2100 K) at 15 to 49 K/ps, with its pressure corrected to DFT's, to 45% of their starting temperature, and then to 300 K in a few ps. VASP, in r²SCAN at one k-point, without spin, then relaxed each glass's atoms and volume at 0 K. So fast a quench leaves more disorder than a real glass has, and the composition may really crystallise or unmix.", "cell": "Number 3 of 6. One cell's values scatter about the glass's.", "atoms_in_the_cell": {"Cu": 15, "Ta": 29, "Ti": 54}, "structure": {"method": "A learned potential's quench, relaxed in r²SCAN by VASP.", "cubic_cell_side_angstrom": 11.791, "positions_angstrom": {"Cu": [[8.5, 1.65, 2.86], [11.33, 1.45, 6.47], [9.14, 3.48, 9.95], [9.64, 9.9, 7.12], [4.68, 10.38, 8.98], [10.26, 9.92, 10.93], [7.08, 2.39, 9.62], [0.99, 9.32, 10.63], [7.37, 6.29, 7.87], [5.66, 6.0, 3.22], [11.1, 7.49, 10.99], [2.29, 11.33, 10.31], [6.52, 11.73, 8.48], [0.23, 11.53, 11.76], [2.34, 7.52, 9.13]], "Ta": [[6.02, 1.19, 1.72], [7.33, 11.5, 6.03], [3.79, 2.76, 6.62], [6.14, 4.36, 5.89], [2.17, 10.19, 1.25], [11.47, 3.12, 8.81], [5.75, 10.14, 1.28], [2.19, 1.24, 4.74], [0.83, 5.27, 10.44], [7.81, 5.59, 1.59], [10.41, 3.99, 6.24], [2.58, 9.82, 4.82], [6.65, 9.36, 10.51], [8.27, 11.26, 0.6], [8.02, 2.84, 0.47], [0.14, 5.8, 1.5], [4.14, 1.26, 9.13], [9.77, 5.29, 11.61], [4.24, 11.62, 6.55], [1.52, 1.31, 1.88], [1.73, 1.18, 7.78], [5.53, 9.64, 4.65], [9.77, 7.22, 2.82], [9.83, 1.12, 10.71], [1.4, 7.85, 3.04], [0.44, 11.02, 3.41], [4.13, 8.67, 6.96], [3.88, 9.15, 11.0], [3.85, 5.61, 10.57]], "Ti": [[9.41, 9.8, 2.64], [10.16, 5.74, 8.97], [1.42, 8.03, 6.54], [1.37, 1.82, 10.62], [8.62, 7.92, 9.34], [3.93, 11.54, 3.09], [2.09, 7.43, 0.25], [6.72, 3.63, 3.19], [3.88, 4.35, 4.46], [6.34, 1.99, 7.2], [3.89, 7.19, 4.69], [8.67, 10.81, 9.25], [3.85, 0.32, 0.29], [1.85, 5.87, 5.08], [11.46, 11.5, 9.04], [11.24, 5.81, 4.43], [9.79, 4.09, 2.74], [6.37, 0.43, 10.92], [9.87, 11.54, 4.99], [1.22, 3.8, 3.2], [6.86, 9.29, 7.57], [5.38, 4.25, 8.65], [10.4, 0.62, 1.7], [7.38, 11.28, 3.41], [8.37, 8.94, 5.04], [5.52, 1.53, 4.63], [5.6, 7.23, 0.34], [3.14, 5.77, 2.28], [5.36, 7.34, 9.11], [7.13, 5.39, 10.6], [9.7, 7.07, 6.72], [0.47, 5.79, 7.62], [0.35, 10.68, 6.41], [7.03, 8.11, 2.81], [11.37, 3.1, 0.52], [8.24, 4.06, 7.68], [2.18, 10.11, 8.23], [11.19, 8.76, 4.8], [11.45, 9.08, 1.23], [6.3, 7.18, 5.85], [11.43, 8.52, 8.59], [8.38, 5.53, 4.68], [11.23, 1.92, 3.94], [3.83, 2.49, 2.56], [9.21, 1.35, 7.79], [8.33, 2.32, 5.27], [5.39, 4.5, 1.01], [4.02, 8.43, 2.34], [4.87, 2.77, 11.26], [2.28, 3.85, 0.57], [3.5, 5.79, 7.32], [8.65, 8.04, 0.36], [1.19, 3.53, 6.13], [2.6, 3.65, 9.0]]}}, "density": {"method": "The volume that VASP's r²SCAN gave after the learned potential's quench.", "known_error": "Against 31 measured amorphous metals it was 3% high on average, and its root-mean-square error in a change was 9%.", "g_per_cm3": 8.9}, "resistivity": {"method": "Calculated by the Kubo–Greenwood formula, in r²SCAN without spin, by our plane-wave PAW DFT code, at 500 eV on a shifted 3×3×3 mesh. The formula's delta function is broadened to a half-width of 0.1 eV at 1/e of its height. The conductivity is averaged over the axes. The structure is VASP's relaxed one, with no thermal motion, so the temperature enters only by the Fermi function. Spin–orbit coupling, localisation beyond the cell, and a real sample's impurities, voids and surfaces are left out.", "known_error": "It narrowly missed our bar on 93 measured amorphous metals with under 40% of Mn, Fe and Co. It was about 10% low on average, and the root-mean-square error of the logarithm was 26% (32% among films), against 53% for one constant. By a split made afterwards, the 71 that are based on transition metals give 21% against 28%, with 83% of clearly different pairs in the right order, where our bar is 85%. All ten that measure over 300 µΩ cm came out at 0.4 to 0.7 of that. Only one of the 93 held nitrogen, and none was a boride or phosphide of an early transition metal.", "cautions": ["Some of these results are doubtful; see the notes after them."], "at_300_k_microohm_cm": 153.0, "at_other_broadenings_microohm_cm": {"0.05 eV": 160.0, "0.2 eV": 149.0, "0.4 eV": 146.0}, "notes_on_the_results": {"cautions": ["In this cell, Bragg reflections are stronger than in most of our glasses, and such partial order can lower the resistivity.", "Among the checked alloys that were calculated at 100 to 200 µΩ cm, one constant did as well as this method (22%), so a small difference from another such alloy may not be real."]}}, "density_of_states": {"method": "Our sums over the same levels, in r²SCAN without spin, by our plane-wave PAW DFT code, each broadened by exp(−x²/s²) with s = 0.15 eV, and counting both spins.", "known_error": "It wasn't checked against measurements. A measured Sommerfeld coefficient is larger than the bare one, by the electrons' coupling to vibrations and spins.", "at_the_fermi_level_per_ev_and_atom": 1.1}, "run_times": ["r²SCAN ground state and Kubo–Greenwood sums in our DFT code (98 atoms): 374 s on 16 vCPUs (AMD EPYC)."]}